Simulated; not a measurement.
{"formula": "Sr3Ga3Ge2NbO14", "space_group": "P321", "property": "lattice thermal conductivity", "of": {"temperature_K": 300}, "method": {"name": "the phonons' Boltzmann equation with three-phonon, four-phonon and isotope scattering, and wave-like tunnelling between branches, on forces from r²SCAN", "program": "The DFT code, phono3py 4.13 and FourPhonon 1.3, with our own scripts for the force constants", "known_error": "In our test of r²SCAN near 300 K on 44 crystals that are bonded in three dimensions, it lay typically 13% above single crystals' measured values and 50% above polycrystals', and one in ten was off by a factor of 2."}, "notes": ["The crystal is taken as perfectly ordered, and any mixing of its elements on one kind of site, as in a solid solution, would usually lower the conductivity, and greatly if their masses differ widely.", "The conductivity is a mean over directions, for the perfect lattice as it is at 0 K, whether or not that survives to this temperature.", "The force constants were fitted to the forces in 62 randomly displaced supercells, with Born charges found by perturbation theory with r²SCAN.", "The strongest bonds set the cubic forces' share, which says little of a loosely held atom.", "The carriers' medians are weighted by the heat that each mode carries, and that of the free path needn't be the product of the other two. These medians follow whichever modes still carry the heat, so more scattering can raise them.", "Branches are counted from the lowest at each wavevector.", "The phonons' mesh has 225 wavevectors, and a listed mode's share of the heat is that of all its equivalent wavevectors together. The modes nearest Γ also stand for the longer waves that the mesh misses, so their shares, and those of the lowest frequencies, depend on the mesh. The four-phonon rates are sampled at random, so the lifetime and share of a mode that is scattered mostly that way can be far off.", "Tunnelling between branches is in the conductivity, and is left out of the shares of the heat and of the medians.", "The grains' walls are taken to scatter every phonon. The values by axis within one grain have the bulk crystal's tunnelling.", "An element's sites are numbered in the order in which the structure lists them.", "Wavevectors q are in the reciprocal axes of the conventional cell.", "The remaining notes are on the crystal's structure and ground state.", "In a wide-gap oxide of Ti, V, Nb, Ta, Mo or W, the gap in r²SCAN is typically 0 to 15% below the measured edge of absorption, by our tests."], "structure": {"cell": {"a": 8.39, "c": 5.12}, "sites": [["Sr", "3e", 0.4247, 0, 0], ["Ga", "3f", 0.7519, 0, 0.5], ["Ge", "2d", "1/3", "2/3", 0.4686], ["Nb", "1a", 0, 0, 0], ["O", "2d", "1/3", "2/3", 0.8034], ["O", "6g", 0.0897, 0.2183, 0.7666], ["O", "6g", 0.1587, 0.6951, 0.3201]], "relaxed_in": "r²SCAN", "starting_structure": "a calculated one from the Materials Cloud three-dimensional crystals database, as copied in the data set Massive Atomic Diversity"}, "values": {"conductivity_W_per_m_K": 1.8, "conductivity_by_axis_W_per_m_K": {"a": 1.6, "b": 1.6, "c": 2.3}, "isotopically_pure_conductivity_W_per_m_K": 1.9, "conductivity_in_100_nm_grains_W_per_m_K": 1.6, "conductivity_by_axis_within_one_100_nm_grain_W_per_m_K": {"a": 1.4, "b": 1.4, "c": 2.0}, "frequency_below_which_heat_is_carried_in_100_nm_grains_cm-1": {"50%": 62, "90%": 266}, "percent_of_heat_by_the_lowest_three_branches_in_100_nm_grains": 57, "lattice_thermal_diffusivity_mm2_per_s": 0.8, "isochoric_heat_capacity_MJ_per_m3_K": 2.32, "heat_carriers": {"median_free_path_nm": 12, "median_speed_km_per_s": 2.6, "median_lifetime_ps": 4.1, "percent_of_heat_capacity_that_carries_half_the_heat": 0.84}, "frequency_below_which_heat_is_carried_cm-1": {"50%": 52, "90%": 230}, "percent_of_heat_by_frequency_cm-1": {"0 to 50": 46, "50 to 100": 30, "100 to 150": 8, "150 to 200": 4, "200 to 250": 3, "250 to 300": 2, "300 to 350": 2, "over 350": 4}, "percent_of_heat_by_branch": {"1": 26, "2": 30, "3": 7, "4": 5, "5": 5, "6": 2, "7 to 69": 25}, "modes_that_carry_the_most_heat": [{"branch": 1, "at": "q = (1/5, 0, 0)", "equivalent_wavevectors": 6, "frequency_cm-1": 26, "speed_km_per_s": 2.8, "lifetime_ps": 18, "percent_of_heat": 7.0}, {"branch": 2, "at": "q = (1/5, 0, 0)", "equivalent_wavevectors": 6, "frequency_cm-1": 29, "speed_km_per_s": 3.0, "lifetime_ps": 13, "percent_of_heat": 6.0}, {"branch": 2, "at": "q = (1/5, 0, 1/9)", "equivalent_wavevectors": 6, "frequency_cm-1": 37, "speed_km_per_s": 3.0, "lifetime_ps": 11, "percent_of_heat": 4.1}, {"branch": 2, "at": "q = (1/5, 1/5, 1/9)", "equivalent_wavevectors": 12, "frequency_cm-1": 53, "speed_km_per_s": 2.7, "lifetime_ps": 7.5, "percent_of_heat": 3.8}, {"branch": 1, "at": "q = (0, 0, 1/9)", "equivalent_wavevectors": 2, "frequency_cm-1": 23, "speed_km_per_s": 3.2, "lifetime_ps": 25, "percent_of_heat": 3.7}, {"branch": 1, "at": "q = (0, 1/5, 1/9)", "equivalent_wavevectors": 6, "frequency_cm-1": 32, "speed_km_per_s": 2.6, "lifetime_ps": 12, "percent_of_heat": 3.5}, {"branch": 2, "at": "q = (0, 0, 1/9)", "equivalent_wavevectors": 2, "frequency_cm-1": 23, "speed_km_per_s": 3.1, "lifetime_ps": 26, "percent_of_heat": 3.5}, {"branch": 2, "at": "q = (0, 1/5, 1/9)", "equivalent_wavevectors": 6, "frequency_cm-1": 34, "speed_km_per_s": 2.6, "lifetime_ps": 12, "percent_of_heat": 3.4}], "heat_capacity_weighted_anharmonic_linewidth_percent_of_frequency": 3.1, "cubic_forces_at_classical_thermal_displacements_percent_of_harmonic": 16, "four_phonon_percent_of_heat_carrying_phonons_scattering": 17, "tunnelling_percent_of_conductivity": 29}, "ground_state": {"method": "r²SCAN", "program": "dft", "energy_above_hull_meV_per_atom": 0, "magnetic_order": "none"}, "notes_on_the_results": {"notes": ["The conductivity would be 18% higher without four-phonon scattering, and unchanged in the relaxation-time approximation.", "Our own correction for the longest sound waves, which phono3py's mesh samples poorly, gives 12% of the conductivity.", "Tunnelling isn't calculated again for the mean values without four-phonon scattering, with one isotope of each element and in grains, but is held at 0.53 W/(m K).", "By the fitted force constants, the lowest optical mode at Γ is 59 cm⁻¹, with 67% of its kinetic energy on O (63% on O3) and 24% on Sr; and the lowest mode of the waves that double the cell, at M, is 56 cm⁻¹, moving the atoms mostly perpendicular to c, with 29% of its kinetic energy on Sr, 24% on O (14% on O2), 20% on Ga, 17% on Nb and 11% on Ge.", "A separate calculation of its harmonic spectrum, by frozen waves, found no imaginary mode at its own wavevectors."]}, "run_times": {"this_property": ["Drawing of randomly displaced supercells: 2 s on 4 vCPUs (Intel Xeon).", "r²SCAN single point, 64 runs: from 9 s (69 atoms, 4 k-points) to 32 s (115 atoms, 2×2×2 k-mesh) on 16 vCPUs (AMD EPYC), summing to 17 min.", "r²SCAN single point, 2 runs (92 atoms, 2 k-points): 20 to 31 s each on 4 vCPUs (AMD EPYC).", "r²SCAN DFPT permittivity and Born charges with their ground state (23 atoms, 36 k-points, further k-points of its own for the field's response): 23 s on 16 vCPUs (AMD EPYC).", "phono3py and FourPhonon, phonon Boltzmann transport with three-phonon scattering and randomly sampled four-phonon processes, after a fit of force constants to given forces (23 atoms, 225 three-phonon q-points): 2.4 min on 16 vCPUs (AMD EPYC).", "Together these used 5.4 vCPU-hours."]}}